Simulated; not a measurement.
{"formula": "Ni5ZnAl2", "space_group": "I4/mmm", "property": "optical response and colour of a metal", "method": {"name": "r²SCAN", "program": "dft", "known_error": "In our tests on 21 metals, its reflectance near 633 nm missed the measured one by 4 percentage points in the median, but by 19 to 28 in copper, TiN and AuAl₂, and in an earlier test by 38 in VN."}, "notes": ["The spectrum is that of independent particles, without local fields or spin–orbit coupling. The free electrons' damping isn't calculated, but taken as 0.1 eV. The transitions between bands are smeared by 0.1 eV, and their lifetimes, which would smooth peaks and dips, are left out.", "A reflectance is a flat surface's at normal incidence, and the colour is that of its mirror reflection in daylight. They and ε are means over polarisations. The film is free-standing and has that mean ε, and the sunlight is AM1.5G. The sphere is far smaller than the wavelength, and a value for a range is a mean over photon energy.", "The lowest plasmon is taken as the first energy at which ε₁ rises through zero with an ε₂ under 2, or under 5 if that zero is sharp. The strongest peak of energy loss can lie far higher. Over 8 eV ε₁ often grazes zero, so the plasmon can be many eV wide, and another zero could have counted. Its energy hasn't been tested against measurement."], "values": {"unscreened_plasma_energy_of_free_electrons_eV": 4.67, "least_unscreened_plasma_energy_over_polarisations_eV": 3.38, "polarisation_of_plasmon_and_onset": "across c", "lowest_plasmon_eV": 16.49, "interband_onset_eV": null, "reflectance_percent": {"450 nm": 51, "550 nm": 57, "633 nm": 60, "650 nm": 60}, "permittivity_at_633_nm": {"ε1": -5.7, "ε2": 18}, "interband_ε2": {"0.5 eV": 82, "0.75 eV": 49, "1 eV": 31, "1.25 eV": 20, "1.5 eV": 19, "2 eV": 17, "3 eV": 7.6, "5 eV": 10}, "plasmonic_quality_−ε1/ε2_at_633_nm": 0.31, "colour_CIELAB": {"L*": 80, "a*": 0, "b*": 6, "C*": 6}, "sunlight_absorbed_by_an_opaque_piece_percent": 38, "daylight_through_a_10_nm_film_percent": 28, "width_of_hyperbolic_range_eV": 0.0, "absorption_of_a_small_sphere_in_water_um2_per_um3": {"400 to 700 nm": 23, "700 to 1350 nm": 5.7}, "mean_interband_ε2_from_800_to_2500_nm": 36}, "structure": {"cell": {"a": 4.089, "c": 10.834}, "sites": [["Ni", "2a", 0, 0, 0], ["Ni", "8g", 0, 0.5, 0.1248], ["Zn", "2b", 0, 0, 0.5], ["Al", "4e", 0, 0, 0.2453]], "relaxed_in": "r²SCAN", "starting_structure": "a calculated one from the Alexandria database"}, "ground_state": {"method": "r²SCAN", "program": "dft", "energy_above_hull_meV_per_atom": 54, "magnetic_order": "none"}, "notes_on_the_results": {"notes": ["The free electrons' plasma energy is 4.67 eV (5.2 across c and 3.4 along c). The plasmon is given for light polarised across c, where the crystal conducts best. That polarisation's ε₁ first rises through zero at 3.31 eV, but with an ε₂ of 6.4 that is too damped to count as a plasmon. The lowest zero that is sharp, or has little loss, is the plasmon at 16.49 eV.", "Up to 8 eV, the mean ε₂ of the transitions between bands has a local peak of 10 at 5.0 eV. For light polarised across c, the ε₂ of the transitions between bands is already over 1 at 0.3 eV, the lowest energy that is looked at, so no onset is given. A clear window, in which it stays under 1 just above the plasmon, is looked for only where the plasmon lies under 5 eV.", "At 633 nm, depending on the polarisation, it reflects 61% across c and 57% along c, a contrast of 3 points by the unrounded values.", "Between 0.5 and 5 eV, a small sphere of it in water absorbs with its most prominent peak at 3.16 eV, where its cross-section for each volume is 46 μm² per μm³ and ε is −1.4 + 6.7i for the polarisation that absorbs most. The sphere's plasmon needs ε₁ near −3.5 and a small ε₂.", "From 1.35 eV to 1.77 eV, ε₁ is negative for one polarisation and positive for another, and that is the widest of several such stretches. But to count as hyperbolic it has to be larger in size than ε₂ in both, and no such range is 0.05 eV wide. Within that stretch it comes nearest at 1.52 eV, where ε is −7.2 + 20i across c and 4.5 + 21i along c."]}, "run_times": {"this_property": ["r²SCAN single point with independent-particle optics (8 atoms, 800 k-points, 400-point k-mesh for the optics, 114 bands, k·p interpolation between the k-points): 99 s on 4 vCPUs (Intel Xeon)."]}}